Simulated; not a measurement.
{"formula": "Ba3UVS6", "space_group": "R-3c", "property": "band gap", "method": {"name": "HSE06, without phonons or spin–orbit coupling", "program": "dft", "known_error": "We have no test on such magnets, and in our tests on four magnetic dioxides of actinides HSE06 missed the measured gap by 0.3 eV on average."}, "notes": ["Whether the gap is direct is judged in the zone of the magnetic cell, which is twice as large as the crystal's primitive cell and folds its bands.", "HSE06 can open a false gap in a magnetic chalcogenide, pnictide or intermetallic compound of V, Cr, Fe, Co or Ni that is really a metal, or make a real gap far too wide: in one of our tests three times the measured one.", "Spin–orbit coupling, which is left out, splits a partly filled f shell, and may change this gap markedly.", "The remaining notes are on the crystal's structure and ground state.", "A partly filled 5f shell has several states in r²SCAN, and a calculation can end in one that is up to 0.1 eV per atom above the lowest, with another gap and another ranking of the magnetic orders.", "The ground state's moments on uranium are the spins alone, without the orbital moments that spin–orbit coupling brings. The real moments on uranium, and their order, may be quite different, or they may vanish.", "r²SCAN puts the filled 5f levels of uranium too high and the empty ones too low, so the real gap may be much wider than r²SCAN's.", "r²SCAN+rVV10 can choose the wrong magnetic order, or give one to a crystal that really has none."], "caution": "The crystal's structure or ground state is in some doubt; see the notes after the results.", "values": {"band_gap_eV": 2.03, "gap_type": "indirect", "least_direct_gap_eV": 2.09, "band_gap_with_spin_orbit_eV": null}, "structure": {"cell": {"a": 12.01, "c": 13.556}, "sites": [["Ba", "18e", 0.3779, 0, 0.25], ["U", "6a", 0, 0, 0.25], ["V", "6b", 0, 0, 0], ["S", "36f", 0.0247, 0.1782, 0.3855]], "relaxed_in": "r²SCAN+rVV10", "starting_structure": "a guess, made by putting other elements into another crystal's structure, and relaxing or resizing it with learned potentials"}, "ground_state": {"method": "r²SCAN+rVV10", "program": "dft", "energy_above_hull_meV_per_atom": 0, "band_gap_eV": 0.61, "band_gap_with_spin_orbit_eV": 0.56, "magnetic_order": "antiferromagnetic"}, "notes_on_the_results": {"notes": ["HSE06 with spin–orbit coupling isn't set up here for magnets. The change that the coupling makes in r²SCAN+rVV10 would leave a gap of 1.98 eV, but what it does to this partly filled shell there needn't hold in HSE06.", "The remaining notes are on the crystal's structure and ground state.", "A distortion to a lower symmetry shifts atoms by up to 0.02 Å, which is averaged out in the structure that is given.", "The ground state's band edges weren't searched for again with spin–orbit coupling, so its gap with that may be too wide."]}, "run_times": {"this_property": ["HSE06 single point with band energies, 2 runs (44 atoms, 4 k-points, bands at 8 k-points, spin-polarised): 27 to 28 min each on 32 vCPUs (Intel Xeon).", "PBEsol+U single point (44 atoms, 4 k-points, spin-polarised): 2.6 min on 4 vCPUs (Intel Xeon).", "PBEsol+U search for the lowest filling of the orbitals, with its SCF unconverged (44 atoms, 4 k-points, spin-polarised, light settings): 9.3 min on 4 vCPUs (Intel Xeon).", "Together these used 30 vCPU-hours."]}}